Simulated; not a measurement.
{"formula": "LaEuGa3O7", "space_group": "Cmm2", "property": "relaxed structure and formation energy", "method": {"name": "r²SCAN", "program": "dft", "known_error": "On oxides and halides in our tests, it missed measured formation enthalpies by 0.07 eV per atom and volumes by 1% on average. Its competing phases and elements may have used any of our builds. Put on one zero, their energies agreed within 0.13 meV per atom in nine of ten, but about one magnetic run in fifty ended in another state."}, "notes": ["A learned potential took the relaxation's first steps, and DFT finished it. No distortion of lower symmetry was looked for, except any that an order of spins or orbitals brings, so the crystal may be unstable against one.", "The hull is built from a list of measured and predicted phases of these elements, in the same method. Most of those were relaxed by a learned potential and then loosely by DFT, which in a few left the potential's cell as it was.", "The states at the Fermi level are averaged over about 0.1 eV.", "A label such as Ga1 counts that element's sites, in the structure's order.", "Our list of phases has no other structure of this formula, so none was compared.", "r²SCAN can make the volume of a compound of divalent Eu 5% too small.", "r²SCAN can choose the wrong magnetic order in a metal."], "caution": "Some of these results are doubtful; see the notes after them.", "structure": {"cell": {"a": 11.323, "b": 11.403, "c": 5.324}, "sites": [["La", "4e", 0, 0.1638, 0], ["Eu", "4d", 0.3387, 0, 0.017], ["Ga", "4c", 0.25, 0.25, 0.5053], ["Ga", "4d", 0.1447, 0, 0.4741], ["Ga", "4e", 0, 0.3568, 0.541], ["O", "2a", 0, 0, 0.3112], ["O", "2b", 0, 0.5, 0.6934], ["O", "4d", 0.133, 0, 0.813], ["O", "4e", 0, 0.3543, 0.2025], ["O", "8f", 0.1242, 0.2844, 0.7117], ["O", "8f", 0.2087, 0.1264, 0.302]], "relaxed_in": "r²SCAN", "before_relaxation": {"source": "a guess, made by putting other elements into another crystal's structure, and relaxing or resizing it with learned potentials", "space_group": "Cmm2", "cell": {"a": 11.319, "b": 11.409, "c": 5.323}, "sites": [["La", "4e", 0, 0.1634, 0], ["Eu", "4d", 0.3391, 0, 0.0194], ["Ga", "4c", 0.25, 0.25, 0.5056], ["Ga", "4d", 0.1453, 0, 0.475], ["Ga", "4e", 0, 0.3566, 0.5416], ["O", "2a", 0, 0, 0.3117], ["O", "2b", 0, 0.5, 0.696], ["O", "4d", 0.1333, 0, 0.8155], ["O", "4e", 0, 0.3561, 0.2014], ["O", "8f", 0.1238, 0.2832, 0.7133], ["O", "8f", 0.2104, 0.126, 0.3006]]}}, "values": {"formation_energy_eV_per_atom": -2.663, "energy_above_hull_meV_per_atom": 16, "cohesive_energy_eV_per_atom": 5.54, "band_gap_eV": 0.0, "states_at_fermi_level_per_eV_per_atom": 0.21, "unenhanced_sommerfeld_coefficient_mJ_per_K2_per_mol_of_atoms": 0.49, "density_g_per_cm3": 5.91, "volume_Å3_per_atom": 14.32, "magnetic_order": "ferromagnetic", "kind_of_order_is_decided_in_this_method": false, "net_moment_μB_per_formula_unit": 6.95, "dimensions_of_bonding": 3, "is_polar": true, "nearest_neighbours_Å": {"Ga–O": 1.8, "La–O": 2.43, "Eu–O": 2.51}, "neighbours": {"La": "8 O at 2.43 to 2.89 Å", "Eu": "8 O at 2.51 to 2.98 Å", "Ga1, Ga2 and Ga3": "4 O at 1.80 to 1.87 Å [GaO₄, with angles of 97 to 121°]", "O1": "2 Ga at 1.85 Å (124° apart) and 2 La at 2.50 Å", "O2": "2 Ga at 1.82 Å (127° apart) and 2 Eu at 2.51 Å", "O3": "1 Ga at 1.81 Å, 1 Eu at 2.57 Å and 2 La at 2.60 Å", "O4": "1 Ga at 1.80 Å, 1 La at 2.43 Å and 2 Eu at 2.66 Å", "O5": "2 Ga at 1.84 and 1.87 Å (113° apart), 1 La at 2.49 Å and 1 Eu at 2.98 Å", "O6": "2 Ga at 1.84 and 1.86 Å (114° apart), 1 Eu at 2.56 Å and 1 La at 2.89 Å"}, "shortest_distances_of_other_pairs_Å": {"Ga–Ga": 3.09, "Eu–Ga": 3.28, "La–Ga": 3.29, "Eu–Eu": 3.65, "La–La": 3.74}, "lowest_mixture_of_other_formulas": [{"formula": "Eu2Ga3O7", "space_group": "P-42_1m", "share_of_atoms": 0.5, "formation_energy_eV_per_atom": -2.592, "structure_is_by_analogy": true}, {"formula": "LaGaO3", "space_group": "Pnma", "share_of_atoms": 0.417, "formation_energy_eV_per_atom": -2.966, "structure_is_from": "the Materials Project"}, {"formula": "GaO", "space_group": "Pbca", "share_of_atoms": 0.083, "formation_energy_eV_per_atom": -1.769, "structure_is_from": "our own calculations"}], "energy_above_that_mixture_meV_per_atom": 16}, "notes_on_the_results": {"notes": ["Through its 8 O, La shares a face with 1 La, edges with 4 Eu and 3 Ga, and corners with 7 Ga. Through its 8 O, Eu shares a face with 1 Eu, edges with 4 La and 3 Ga, and corners with 7 Ga. Through its 4 O, Ga1 shares corners with 4 La, 4 Eu and 4 Ga (Ga–O–Ga 113 to 114°). Through its 4 O, Ga2 shares edges with 2 La and 1 Eu, and corners with 2 La, 1 Eu and 3 Ga (Ga–O–Ga 114 to 124°). Through its 4 O, Ga3 shares edges with 1 La and 2 Eu, and corners with 1 La, 2 Eu and 3 Ga (Ga–O–Ga 113 to 127°).", "The formation energy is relative to double hcp La, distorted bcc Eu (antiferromagnetic in r²SCAN), α-Ga and O₂ molecules.", "The relaxed crystal is itself among the listed phases, one built by analogy with a form of CaLaGa₃O₇.", "Going by its formulas, the lowest mixture of competing phases holds more trivalent Eu than the crystal does. r²SCAN binds that ion too weakly, and so puts the crystal too low against that mixture.", "The magnetic order is undecided, since the lowest states are too close to rank with confidence.", "It has no gap, as the valence and conduction bands overlap, by at least 0.34 eV. r²SCAN puts europium's filled 4f states too high, which often closes a gap, and then makes its magnetic order unreliable. In that functional the crystal's electrons nearly fill whole bands, so the real one may well be a semiconductor."]}, "run_times": {"relaxation_and_ground_state": ["The learned potential PET-OMat, first guess at the structure, which DFT may not use (24 atoms): 14 s on 4 vCPUs (Intel Xeon).", "r²SCAN single point (24 atoms, 24 k-points, spin-polarised): 55 s on 4 vCPUs (Intel Xeon).", "r²SCAN single point, 16 runs (spin-polarised): from 13 s (24 atoms, 54 k-points, light settings) to 3.5 min (48 atoms, 160 k-points) on 16 vCPUs (Intel Xeon), summing to 15 min.", "r²SCAN relaxation (24 atoms, 128 k-points, spin-polarised, 5 steps): 95 s on 16 vCPUs (Intel Xeon).", "r²SCAN single point with band energies (24 atoms, 320 k-points, bands at 121 k-points, spin-polarised): 2.5 min on 16 vCPUs (Intel Xeon).", "Together these used 5.0 vCPU-hours."]}}